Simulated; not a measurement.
{"formula": "Lu(CO3)(OH)", "space_group": "P2_12_12_1", "property": "refractive index and optical absorption", "method": {"name": "r²SCAN by independent particles, moved to HSE06's gap, without excitons, local fields, phonons or spin–orbit coupling", "program": "dft", "known_error": "In our tests on 54 crystals with direct gaps over 1.2 eV, it missed the refractive index measured below the gap by 3% on average, while Abbe numbers were about a quarter too high, and absorption near the edge was often only half the measured."}, "notes": ["r²SCAN puts lutetium's filled 4f level too high, so it may form the valence top here or mix into it, where a real crystal's doesn't.", "The onsets share the error of HSE06's gap. In our tests on 19 crystals other than halides to which it gave over 6 eV, HSE06 missed the measured gap, mostly an edge of absorption, by 0.65 eV on average, and was usually too narrow.", "Coordinates of k are in the reciprocal axes of the conventional cell.", "The remaining notes are on the crystal's structure and ground state.", "The gap in r²SCAN is typically 20 to 30% too narrow, by our tests."], "values": {"refractive_index_at_long_wavelengths": 1.75, "electronic_permittivity": 3.06, "refractive_index_at_589_nm": 1.77, "refractive_index_at_589_nm_by_polarisation": {"along a": 1.79, "along b": 1.73, "along c": 1.78}, "birefringence_at_long_wavelengths": 0.059, "birefringence_at_589_nm": 0.062, "abbe_number": 66, "onset_of_direct_absorption_at_1_per_μm_eV": 7.53, "onset_above_band_gap_eV": 0.26, "onset_of_direct_absorption_at_10_per_μm_eV": 7.87, "direct_absorption_at_589_nm_per_μm": 0, "efficiency_of_an_ideal_solar_cell_0.5_μm_thick_by_direct_absorption_percent": 0.0}, "structure": {"cell": {"a": 4.71, "b": 6.871, "c": 8.584}, "sites": [["Lu", "4a", 0.0263, 0.1275, 0.3332], ["H", "4a", 0.1233, 0.2627, 0.0384], ["C", "4a", 0.0118, 0.045, 0.6627], ["O", "4a", 0.0017, 0.8071, 0.3794], ["O", "4a", 0.0395, 0.4398, 0.7184], ["O", "4a", 0.1857, 0.6199, 0.921], ["O", "4a", 0.229, 0.9298, 0.1213]], "relaxed_in": "r²SCAN", "starting_structure": "a guess, made by putting other elements into another crystal's structure, and relaxing or resizing it with learned potentials"}, "ground_state": {"method": "r²SCAN", "program": "dft", "energy_above_hull_meV_per_atom": 0, "magnetic_order": "none"}, "notes_on_the_results": {"notes": ["Every transition is moved up by 1.32 eV, which makes the least direct gap 7.31 eV, as in HSE06. The band gap in HSE06 is 7.27 eV, and without phonons nothing is absorbed between the two.", "The transition across r²SCAN's least direct gap, at a point near k = (0, 0.16, 0), is weak: its Kane energy 2|p|²/m is 0.04 eV, as a mean over polarisations (0.05 along a, 0.02 along b and 0.06 along c). That is summed over the 2 transitions within about 0.03 eV of the lowest. The first transition at that point whose mean Kane energy is 1 eV or more lies 1.01 eV higher.", "Some polarisation reaches 1 per μm at 7.42 eV, and at 7.63 eV all of them do, a spread of 0.20 eV. By axis, it is first reached at 7.42 eV along a, 7.63 eV along b and 7.52 eV along c.", "Up to 14 eV, the mean ε₂, smoothed by 0.1 eV, has a peak of 4.4 at 9.7 eV."]}, "run_times": {"this_property": ["HSE06 single point with band energies (28 atoms, 24 k-points, bands at 7 k-points): 18 s on 16 vCPUs (AMD EPYC).", "r²SCAN single point with independent-particle optics (28 atoms, 60 k-points, 30-point k-mesh for the optics, 200 bands, k·p interpolation between the k-points): 3.0 min on 4 vCPUs (Intel Xeon).", "r²SCAN single point with independent-particle optics (28 atoms, 60 k-points, 1 k-point for the optics, 70 empty bands): 89 s on 4 vCPUs (Intel Xeon).", "Together these used 23 vCPU-minutes."]}}